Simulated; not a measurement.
{"formula": "Fr4KBr5", "space_group": "I4/m", "property": "electric field gradients and quadrupole couplings", "method": {"name": "r²SCAN+rVV10", "program": "dft", "known_error": "In our tests on 74 crystals, 83 quadrupole couplings of various elements lay typically 10% from the measured ones, and within 25% four times in five, though small ones can be far off."}, "notes": ["The gradients are for atoms at rest. Vzz is the tensor's principal value of largest size. A coupling is the size of eQVzz/h, for the isotope's tabulated quadrupole moment Q (Stone, IAEA, INDC(NDS)-0833, 2021). A site's number counts its element's sites in the structure's order.", "We haven't compared a gradient at Fr with measurement, so the known error doesn't cover it.", "The values leave out spin–orbit coupling.", "The remaining notes are on the crystal's structure and ground state.", "Nearly all the compounds of Fr from which the hull is built are copies of like elements' compounds, so a missing competing phase is likelier than usual.", "The gap of a halide in r²SCAN+rVV10 is typically 25 to 35% too narrow, by our tests.", "With spin–orbit coupling a gap in r²SCAN+rVV10 is usually too narrow, so it needn't be nearer the real one than the gap without."], "values": {"sites": {"Fr": {"Vzz_1e21_V_per_m2": 6.32, "asymmetry": 0.57}, "K": {"Vzz_1e21_V_per_m2": 1.23, "asymmetry": 0.0, "isotope": "39K", "quadrupole_coupling_size_MHz": 1.8, "highest_NQR_line_MHz": 0.898}, "Br1": {"Vzz_1e21_V_per_m2": 3.43, "asymmetry": 0.0, "Vzz_axis": "along c (towards a neighbouring K)", "isotope": "79Br", "quadrupole_coupling_size_MHz": 25.6, "highest_NQR_line_MHz": 12.8}, "Br2": {"Vzz_1e21_V_per_m2": 1.58, "asymmetry": 0.0, "Vzz_axis": "at right angles to c (towards a neighbouring K)", "isotope": "79Br", "quadrupole_coupling_size_MHz": 11.8, "highest_NQR_line_MHz": 5.89}}}, "structure": {"cell": {"a": 11.37, "c": 7.247}, "sites": [["Fr", "8h", 0.1976, 0.4088, 0], ["K", "2a", 0, 0, 0], ["Br", "2b", 0, 0, 0.5], ["Br", "8h", 0.0961, 0.7237, 0]], "relaxed_in": "r²SCAN+rVV10", "starting_structure": "a guess, made by putting other elements into another crystal's structure, with its cell estimated from like compounds, by learned potentials and a fit to DFT's volumes"}, "ground_state": {"method": "r²SCAN+rVV10", "program": "dft", "energy_above_hull_meV_per_atom": 59, "magnetic_order": "none"}, "notes_on_the_results": {"notes": ["By Löwdin's projections, Br1's p orbital along the axis of Vzz holds 1.93 electrons, and the two across it 1.93 each on average; Br2's p orbital along the axis of Vzz holds 1.93 electrons, and the two across it 1.93 each on average. These counts move charge from anions to cations, so they compare only between sites with like neighbours, and to about 0.03 electron. In our tests an imbalance of under 0.2 electron followed the gradient poorly."]}, "run_times": {"this_property": ["r²SCAN+rVV10 single point with electric field gradients (10 atoms, 96 k-points): 53 s on 4 vCPUs (Intel Xeon).", "r²SCAN+rVV10 single point (10 atoms, 96 k-points): 64 s on 4 vCPUs (Intel Xeon).", "Together these used 7.8 vCPU-minutes."]}}